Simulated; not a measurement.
{"formula": "Eu2CuO4", "space_group": "I4/mmm", "property": "magnetic ordering temperature, exchange couplings and magnons", "method": {"name": "r²SCAN+U (U = 3 eV on Cu and 5.4 eV on Eu) linear response, with a classical Monte Carlo", "program": "The DFT code and UppASD 6.0.2", "known_error": "Our tests had too few crystals with such spins to give its error."}, "notes": ["The spins are turned slightly, with all the electrons free to relax, and the energy is mapped on E = −Σ J e·e over pairs of unit vectors, so a positive J favours parallel spins.", "The response is on a k-mesh of 162 points, with 152 empty bands and a smearing of 0.05 eV.", "The Curie–Weiss temperature is much rougher than an ordering temperature, and can have the wrong sign where couplings compete.", "With a U the couplings and magnons may still be too strong. Classical spins order too low, which can hide that in the temperature.", "On Cu, r²SCAN's magnons are probably too high, as Sr₂CuO₂Cl₂'s are by over half.", "The remaining notes are on the crystal's structure and ground state.", "r²SCAN puts Eu's filled 4f levels too high, which narrows the gap of a compound of divalent Eu or closes it, and its volume can be 5% too small. It also binds trivalent Eu too weakly, by about 0.6 eV for each Eu atom beyond its usual error, in our test against measurement.", "Beside the open 4f shell of trivalent Ce, Eu or Yb, the gap in r²SCAN+U usually opens at the 4f levels, and was 4 to 8 times too narrow in our tests on five oxides.", "r²SCAN+U can choose the wrong magnetic order, or give one to a crystal that really has none."], "caution": "The crystal's structure or ground state is in some doubt; see the notes after the results.", "values": {"neel_temperature_K": null}, "structure": {"cell": {"a": 3.893, "c": 11.911}, "sites": [["Eu", "4e", 0, 0, 0.3516], ["Cu", "2a", 0, 0, 0], ["O", "4c", 0, 0.5, 0], ["O", "4d", 0, 0.5, 0.25]], "relaxed_in": "r²SCAN+U (U = 3 eV on Cu)", "starting_structure": "a calculated one from the Materials Project"}, "measured": ["The measured magnetic order of its Cu atoms is antiferromagnetic, in a non-collinear pattern (quoted by Armitage et al., arXiv:0906.2931, 2009).", "A real order can be non-collinear, or repeat over a longer distance than any of the few arrangements that are calculated."], "ground_state": {"method": "r²SCAN+U", "program": "dft", "energy_above_hull_meV_per_atom": 0, "magnetic_order": "antiferromagnetic"}, "notes_on_the_results": {"notes": ["None of the figures below is given as a value, since its Eu has the moment of the trivalent ion, whose real orbital moment cancels its spin, so that the real crystal may lack the model's spins on Eu.", "In this calculation it is an insulator. Its spins are Eu 6.00 and Cu 0.71 μB, with what they induce around them.", "The chief couplings in meV, each with the first atom's number of such neighbours and how their spins lie: Eu–Cu −0.7 (4 at 3.27 Å, half opposed), +0.11 (1 at 4.19 Å, parallel); Eu–Eu +0.29 (1 at 3.53 Å, parallel), −0.11 (2 at 3.67 Å, parallel), −0.07 (2 at 3.67 Å, opposed), −0.17 (4 at 3.89 Å, opposed); Cu–Cu −26.0 (4 at 3.89 Å, opposed), +5.6 (4 at 5.51 Å, parallel), −3.4 (4 at 7.79 Å, parallel), −1.1 (8 at 8.71 Å, opposed).", "All of one atom's couplings add up to: Eu +1.70, Cu +123 meV. In such a sum each counts as positive where it favours this order. The model fades them out between 7 and 14 Å, and each sum is of the faded ones, though the chief couplings are given whole. In the model, parallel spins lie 40 meV per spin above this order, with the structure held.", "In the model this order is stable against every small turn, so no spiral, canting or other order lies lower.", "In a classical Monte Carlo (UppASD) it is disordered even at a twenty-fifth of the 472 K of mean field, so no ordering temperature or magnons are given. The Curie–Weiss temperature is −11 K for these classical spins.", "With the same couplings, quantum spins that all had one S would have mean-field and Curie–Weiss temperatures (S + 1)/S times as large as these classical ones. But the model's moments differ in size, and if the real spins do too, no such factor holds.", "The remaining notes are on the crystal's structure and ground state.", "Its Eu has a moment of about 6 μB, which marks it as trivalent, or nearly so. The real trivalent ion has no moment in its ground state, since its orbital moment, which is left out here, cancels its spin. r²SCAN+U also puts its one empty majority-spin 4f level at or just above the Fermi level, which closes any real gap or makes it far too narrow."]}, "run_times": {"this_property": ["r²SCAN+U single point (14 atoms, 96 k-points, spin-polarised, light settings): 15 s on 4 vCPUs (AMD EPYC).", "r²SCAN+U single point with exchange couplings (14 atoms, 162 k-points, spin-polarised): 9.5 min on 16 vCPUs (AMD EPYC).", "UppASD, classical Heisenberg Monte Carlo temperature scan with the model's ground state and spin waves (6 spins and 1,118 couplings per cell, supercells of some thousands of spins): 18 s on 16 vCPUs (AMD EPYC).", "Together these used 2.6 vCPU-hours."]}}